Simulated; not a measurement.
{"material": "amorphous C₅₆H₄₄ at 1.779 g/cm³", "nominal_atomic_percent": {"C": 56.0, "H": 44.0}, "how_its_cells_were_made": "Learned potentials (NEPs) cooled 6 melts of about 146 atoms (starting temperature 4000 K) at 8.8 to 140 K/ps, at the stated density. Of several coolings of each, the amorphous one of lowest energy was annealed by the learned potential PET-MAD. The amorphous ones were 6 from NEP89. VASP, in r²SCAN+rVV10 without spin, then relaxed each glass's atoms at 0 K. Springs hindered gas molecules from forming while it was hot. The density is an input. So fast a quench leaves far more dangling bonds than a real film has, and the composition may really crystallise or unmix.", "remarks": ["Some of these results are doubtful; see the notes after them."], "cell": "Number 6 of 6. One cell's values scatter about the glass's.", "atoms_in_the_cell": {"C": 82, "H": 64}, "structure": {"method": "A learned potential's quench, last relaxed in r²SCAN+rVV10 by our DFT code.", "cubic_cell_side_angstrom": 9.931, "positions_angstrom": {"C": [[1.02, 0.6, 8.6], [2.48, 6.83, 7.97], [6.96, 3.0, 6.77], [2.3, 0.44, 7.89], [4.3, 4.11, 6.72], [9.17, 8.02, 5.13], [5.72, 7.91, 3.22], [9.67, 2.51, 2.75], [4.54, 0.93, 1.68], [4.05, 3.86, 1.76], [6.53, 2.49, 4.21], [9.72, 6.69, 4.6], [0.88, 2.44, 4.88], [6.63, 2.58, 9.3], [2.6, 7.92, 3.01], [7.68, 0.5, 6.63], [6.17, 3.08, 5.45], [6.12, 3.04, 8.04], [6.7, 8.26, 7.57], [2.3, 8.05, 8.54], [0.64, 5.91, 9.27], [4.0, 0.8, 0.28], [4.92, 3.76, 8.0], [3.01, 9.14, 7.99], [5.17, 6.74, 5.32], [1.21, 8.26, 9.44], [0.64, 0.9, 4.92], [1.95, 4.56, 7.68], [4.86, 6.94, 2.39], [8.22, 5.48, 9.88], [4.01, 1.11, 6.29], [9.4, 2.94, 1.46], [7.51, 5.95, 8.58], [7.02, 9.74, 7.8], [2.42, 4.96, 5.44], [3.0, 4.68, 4.22], [9.58, 0.37, 3.94], [2.85, 1.4, 7.11], [8.01, 2.07, 9.4], [0.19, 1.59, 8.13], [8.95, 9.02, 4.03], [2.69, 4.25, 1.83], [9.3, 1.16, 2.86], [7.18, 7.52, 2.95], [7.89, 9.47, 1.8], [4.76, 3.63, 2.99], [5.84, 2.73, 0.52], [3.36, 1.1, 2.62], [0.2, 4.15, 0.96], [9.13, 5.41, 5.23], [2.98, 4.55, 6.64], [1.7, 3.76, 0.8], [4.34, 4.15, 9.22], [3.55, 7.54, 1.89], [9.5, 7.26, 1.01], [0.58, 7.08, 0.03], [7.82, 7.39, 8.16], [5.27, 7.97, 8.03], [9.89, 3.21, 3.98], [8.66, 1.89, 0.79], [8.07, 1.96, 6.89], [4.26, 4.04, 4.24], [4.26, 8.89, 7.39], [5.2, 9.28, 5.11], [0.63, 9.5, 9.51], [4.73, 3.6, 0.5], [7.13, 8.71, 0.96], [8.08, 8.71, 3.03], [5.79, 6.48, 1.27], [1.63, 5.74, 8.26], [4.94, 3.79, 5.47], [5.82, 2.71, 3.02], [5.84, 1.89, 1.77], [5.38, 8.02, 4.64], [8.56, 0.8, 1.69], [8.33, 6.62, 0.9], [9.6, 4.85, 9.64], [4.52, 9.67, 6.28], [9.17, 4.33, 4.19], [8.74, 1.94, 8.26], [7.07, 7.27, 1.44], [2.25, 4.75, 3.03]], "H": [[0.86, 2.87, 5.87], [0.61, 2.08, 7.27], [0.38, 0.59, 5.93], [2.38, 7.04, 3.61], [3.07, 6.8, 1.25], [3.76, 8.39, 1.24], [8.53, 4.58, 3.35], [1.59, 0.39, 4.72], [5.62, 8.89, 2.79], [5.64, 6.61, 6.28], [9.51, 4.14, 8.82], [6.66, 1.21, 1.78], [9.82, 8.41, 5.91], [1.24, 5.1, 3.13], [3.43, 1.67, 9.89], [7.48, 6.64, 3.52], [8.6, 9.89, 6.42], [7.37, 1.81, 4.18], [0.87, 6.72, 4.72], [2.61, 0.35, 2.36], [9.67, 9.65, 0.16], [7.8, 5.26, 7.79], [5.33, 6.58, 0.3], [9.61, 8.14, 1.63], [3.23, 6.7, 7.22], [9.56, 6.64, 3.52], [4.1, 6.57, 5.46], [5.38, 0.15, 4.4], [6.72, 9.05, 0.02], [3.9, 1.55, 5.29], [1.9, 2.59, 4.51], [8.81, 2.23, 6.14], [1.66, 8.32, 2.63], [6.44, 5.81, 8.72], [7.07, 0.43, 5.73], [1.41, 5.3, 5.48], [8.08, 5.61, 5.47], [7.6, 4.7, 0.39], [2.46, 2.39, 7.06], [4.78, 0.63, 9.47], [7.71, 9.8, 8.63], [2.86, 2.06, 2.56], [3.58, 4.91, 9.22], [3.63, 0.93, 3.66], [1.76, 2.67, 0.86], [8.2, 7.83, 5.58], [8.66, 7.38, 7.46], [4.97, 9.9, 1.9], [6.03, 5.43, 1.4], [4.6, 6.08, 3.0], [1.43, 3.65, 7.93], [2.04, 3.98, 9.73], [5.54, 5.94, 4.69], [3.31, 9.88, 0.26], [7.52, 3.95, 6.77], [5.17, 8.18, 9.1], [4.86, 1.69, 6.72], [5.03, 6.91, 7.94], [8.22, 7.92, 9.02], [3.04, 8.66, 3.68], [0.14, 4.9, 1.74], [6.71, 8.11, 6.5], [9.61, 5.14, 6.18], [6.13, 0.36, 8.1]]}}, "density": {"method": "It's an input.", "g_per_cm3": 1.78}, "pressure": {"method": "The static pressure at that density, in r²SCAN+rVV10 by our DFT code.", "known_error": "It was within 1.5 GPa of VASP's in 19 films. It depends on the quench, and isn't a prediction of a deposited film's stress.", "gpa": 6.6}, "thermal_conductivity": {"method": "Calculated by the harmonic theory of Allen and Feldman, in r²SCAN+rVV10 without spin, by our plane-wave PAW DFT code. That relaxed the cell's atoms again at its volume, to 0.003 eV/Å, and found its force constants by perturbation theory, at 500 eV and the k-point (¼, ¼, ¼). They were interpolated to 4×4×4 wavevectors. The long-ranged forces of the Born charges are left out in this cell, where the filled and empty levels at that k-point, which may be a defect's, lie within 0.5 eV, and the levels there are smeared by 0.05 eV. A mode's diffusivity sums its couplings to the others by the heat flux, and we gave that sum's delta function a Gaussian's standard deviation of 2.5 meV, which is four spacings of the lower half of the modes. The modes have Bose–Einstein statistics, and the structure is frozen at every temperature. Anharmonicity, the long free paths of sound waves, any electrons' heat and a film's interfaces are left out.", "known_error": "It failed its check, and can read far too low. For 17 films of silicon nitride, silicon and carbon at room temperature, it gave a median 0.7 of the measured value, and 0.4 to 1.0 for eight in ten. It told them apart no better than one constant does. Hydrogenated silicon came out at a third of the measured value, and a bulk diamond-like carbon at under a tenth. Three carbon films read 0.8 to 1.5 at room temperature, and 0.4 to 0.9 at 100 K.", "at_300_k_w_per_m_k": 1.01, "along_x_y_and_z_at_300_k_w_per_m_k": [0.86, 0.885, 1.29], "by_temperature_w_per_m_k": {"100 K": 0.38, "150 K": 0.578, "200 K": 0.747, "250 K": 0.89, "300 K": 1.01, "400 K": 1.2, "500 K": 1.33, "600 K": 1.42}}, "notes_on_the_results": {"remarks": ["The cells together hold free molecules, which a real film might lose: 1 CH4."]}, "run_times": ["r²SCAN+rVV10 relaxation, perturbation theory and Allen–Feldman sums in our DFT code (146 atoms): 568 s on 16 vCPUs (AMD EPYC)."]}